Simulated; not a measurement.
{"material": "amorphous SiO₂/largely crystalline HfO₂ with an oxide layer of 75% Po and 25% Ga", "family": "dipole layers between amorphous silica and largely crystalline hafnia", "design": {"dopant": "Po", "codopant": "Ga", "share": 25}, "added_cations_1e14_per_cm2": {"Ga": 1.81, "Po": 5.44}, "method": "Learned potentials made this structure. NEP89 quenched the two films, and PET-MAD relaxed them, and then, with every mass set to 25 u, melted the middle of the stack at 5000 K, held it at 3200 K for 4.5 ps, cooled it to 1400 K in 9 ps and then to 100 K, and relaxed it. r²SCAN at 500 eV (PAW, Γ point, dipole correction) then relaxed it for up to 12 steps, towards 0.12 eV/Å. Atoms tagged 0 stayed where the potentials put them, and those tagged 2 moved as one body. The undoped stacks' and crystalline oxides' values were calculated beforehand in the DFT code, with the same PAW files. A threshold shift is the vacuum step of a blank, which is the same stack with a layer of HfO₂, less this stack's.", "check_against_measurements": "This method missed its check: for six elements, differences between mean shifts were 0.32 V off, where 0.25 was allowed and predicting no change gives 0.44. That supports a large change's direction, and not its size. The other quantities are unchecked. No measured shift was compared for Ga. No measured shift was compared for Po.", "limits": "There is no silicon channel, gate metal or fixed charge, and the layer was put at the interface by hand. The potentials have no explicit long-range electrostatics. PET-MAD's energies favour large dipoles more than r²SCAN's do, so it probably exaggerates differences between layers. The slab's free faces can set its gap. The melt's height is fixed by an assumed volume for each oxide, which the added thickness mostly repeats.", "note": "This is one small glass. Its step scatters from glass to glass by 0.6 to 1.2 V, depending on the layer, so only the mean of many is a prediction. A state's shares are as the DFT code divides it among the atoms, and another division would give other shares.", "zero_of_the_shifts": "The blank only adds HfO₂ to HfO₂, which should shift nothing, yet its vacuum step lies 0.26 ± 0.05 V from that of the stack with no layer, for an unknown cause. So the zero of these shifts is unsure by about that much, and those from the blank were mostly more negative than the measured ones.", "threshold_shift_of_all_cells_V": {"mean": -0.705, "standard_error": 0.066, "cells": 123, "mean_from_the_stack_with_no_layer": -0.446}, "r2SCAN": {"vacuum_step_hafnia_less_silica_eV": -0.748, "slab_gap_eV": 2.654, "highest_filled_state_shares": {"O": 0.94, "Si": 0.0, "Hf": 0.05, "Ga": 0.01, "Po": 0.0}, "lowest_empty_state_shares": {"O": 0.46, "Si": 0.02, "Hf": 0.02, "Ga": 0.0, "Po": 0.5}, "threshold_shift_V": -0.772, "largest_force_left_eV_per_angstrom": 0.443, "dopants": {"Ga": {"effective_coordination_number": 4.27, "oxygen_bond_angstrom": 1.87, "share_of_its_oxygens_on_Si": 0.33, "share_of_its_oxygens_on_Hf": 0.67}, "Po": {"effective_coordination_number": 3.45, "oxygen_bond_angstrom": 2.068, "share_of_its_oxygens_on_Si": 0.25, "share_of_its_oxygens_on_Hf": 0.7}}, "Si_O_Si_bridges": 41, "oxygens_on_one_Si": 14, "O_O_bonds": 0}, "structure_from_the_learned_potentials": {"cell_angstrom": [10.5, 10.5, 29.0], "elements": "O Si O Si O O O Si O O Si Si O O Si Si O Si O Si O O O O O O Si O O Si Si O Si O O O O O O O O O Si O Si Si Si Si O O O O O O O O Si Si O O O O Si Si O O Si O O O O Si O O Hf O Hf O O O O O O O Hf Hf O Hf O O O O O O O O O O O Hf O Hf O O O Hf Hf O Hf O Hf O O O O Hf O O O O O Hf Hf Hf O Hf O Hf O O O O O Hf Hf O Hf Hf Hf O Hf O Hf O O Ga O Po Ga O Po O O O Po Po O O O O Po O O O Po O O", "tags": "10011010111001110001011000111001110010000001100101111000100010110011111012112111111111122212211122222221211122212221212122211111222121122221112211111111111111111111111", "positions_angstrom": [[3.612, 7.325, 15.21], [8.084, 5.656, 6.492], [2.458, 1.23, 7.689], [0.808, 2.75, 13.847], [4.133, 6.178, 9.833], [4.621, 7.228, 5.397], [2.289, 3.09, 9.79], [8.967, 0.831, 7.077], [3.901, 7.51, 12.207], [5.945, 8.118, 10.356], [2.67, 3.453, 11.322], [7.81, 8.662, 6.694], [7.625, 8.585, 8.327], [8.22, 6.397, 10.609], [3.218, 6.462, 11.139], [6.666, 9.243, 9.501], [8.011, 5.58, 8.121], [2.859, 3.557, 5.659], [8.404, 7.239, 6.165], [7.971, 4.847, 11.16], [5.014, 1.647, 7.135], [1.868, 7.182, 10.558], [8.129, 0.235, 13.17], [6.356, 9.006, 6.062], [0.539, 3.223, 7.857], [4.599, 8.04, 7.861], [5.746, 2.864, 10.988], [9.1, 4.282, 10.07], [5.814, 6.075, 16.083], [5.016, 5.669, 5.811], [3.93, 6.607, 8.287], [7.366, 10.327, 10.548], [1.231, 7.384, 9.077], [10.088, 6.586, 13.167], [9.648, 1.973, 6.128], [4.716, 5.544, 7.389], [10.29, 1.488, 13.755], [10.43, 6.488, 8.845], [6.643, 5.344, 5.727], [5.637, 10.237, 8.65], [2.336, 6.854, 8.045], [2.965, 3.714, 7.271], [6.07, 1.26, 8.282], [6.53, 1.886, 11.993], [4.186, 6.166, 16.196], [10.417, 3.417, 6.338], [4.815, 8.59, 6.331], [8.817, 1.141, 14.406], [9.85, 0.458, 8.371], [1.035, 0.519, 10.5], [5.657, 9.911, 12.497], [3.232, 10.376, 15.459], [9.717, 9.181, 10.781], [3.967, 4.629, 5.064], [7.546, 1.38, 7.635], [0.984, 8.976, 8.936], [6.912, 0.311, 12.061], [3.644, 0.997, 6.546], [3.87, 9.921, 6.116], [9.304, 4.615, 6.107], [3.032, 0.048, 12.949], [1.226, 3.705, 5.356], [9.056, 5.767, 9.324], [9.362, 5.251, 13.781], [8.76, 9.914, 6.289], [3.258, 1.998, 5.3], [10.462, 10.072, 9.64], [3.682, 1.367, 17.652], [5.817, 2.283, 9.491], [6.457, 4.316, 10.963], [3.334, 3.701, 18.721], [2.073, 2.758, 8.223], [7.096, 8.134, 17.915], [3.304, 9.164, 22.114], [2.072, 0.207, 17.195], [9.097, 0.184, 18.914], [1.552, 8.049, 22.399], [8.56, 5.815, 19.307], [2.205, 0.022, 19.297], [1.767, 2.602, 15.135], [9.873, 8.21, 18.11], [5.526, 4.333, 14.02], [4.267, 9.332, 17.639], [1.597, 7.952, 20.246], [3.333, 8.824, 19.256], [10.239, 1.733, 19.439], [8.925, 8.118, 15.773], [10.303, 0.136, 23.502], [8.551, 4.234, 23.928], [5.05, 4.233, 23.936], [7.072, 3.649, 17.287], [8.554, 1.428, 23.877], [1.554, 9.488, 23.926], [4.994, 7.809, 20.171], [1.518, 2.474, 20.281], [6.32, 9.34, 15.588], [10.302, 9.164, 22.113], [8.551, 9.486, 23.928], [5.052, 6.677, 23.878], [3.304, 5.384, 23.504], [10.299, 1.387, 21.917], [3.304, 0.133, 23.505], [1.549, 6.678, 23.871], [8.394, 2.55, 20.234], [1.548, 1.429, 23.875], [8.405, 9.632, 17.337], [10.313, 7.102, 19.7], [0.466, 5.934, 16.361], [6.802, 0.134, 23.504], [3.305, 3.914, 22.113], [8.551, 2.798, 22.402], [0.804, 8.65, 14.853], [6.798, 3.915, 22.115], [3.304, 1.387, 21.922], [5.053, 9.485, 23.931], [2.72, 8.869, 14.32], [6.797, 6.638, 21.922], [4.582, 10.45, 20.018], [6.8, 9.166, 22.112], [9.756, 3.55, 18.399], [10.302, 6.636, 21.918], [8.551, 8.049, 22.402], [6.801, 5.383, 23.506], [6.946, 3.943, 15.359], [5.329, 2.138, 15.551], [7.082, 7.524, 15.344], [8.038, 2.517, 14.625], [5.128, 0.187, 16.464], [1.555, 4.236, 23.928], [3.304, 6.637, 21.921], [5.056, 1.428, 23.88], [5.354, 2.391, 20.096], [8.554, 6.675, 23.872], [3.345, 1.728, 19.634], [6.923, 7.151, 19.595], [10.303, 3.912, 22.113], [5.052, 8.047, 22.403], [1.554, 2.798, 22.401], [10.303, 5.384, 23.501], [8.544, 8.075, 20.371], [7.752, 4.048, 19.015], [3.752, 6.508, 17.784], [5.051, 2.797, 22.405], [6.801, 1.389, 21.92], [8.951, 0.295, 15.758], [0.31, 7.776, 16.528], [8.392, 4.593, 12.658], [9.926, 8.617, 13.01], [5.757, 8.095, 12.163], [6.688, 0.534, 17.732], [3.925, 3.168, 14.507], [1.431, 8.732, 12.496], [6.942, 7.48, 13.376], [0.693, 1.51, 17.685], [2.624, 9.867, 11.167], [3.857, 5.428, 19.561], [4.198, 2.904, 11.508], [2.742, 5.034, 11.719], [1.776, 8.724, 17.35], [0.017, 4.159, 14.029], [1.018, 4.325, 17.47], [5.984, 5.259, 19.396], [1.12, 5.587, 19.073], [1.682, 2.809, 12.428], [6.515, 0.626, 19.861], [3.506, 4.69, 15.895], [8.31, 5.477, 15.013]]}, "structure_after_r2SCAN": {"cell_angstrom": [10.5, 10.5, 29.0], "elements": "O Si O Si O O O Si O O Si Si O O Si Si O Si O Si O O O O O O Si O O Si Si O Si O O O O O O O O O Si O Si Si Si Si O O O O O O O O Si Si O O O O Si Si O O Si O O O O Si O O Hf O Hf O O O O O O O Hf Hf O Hf O O O O O O O O O O O Hf O Hf O O O Hf Hf O Hf O Hf O O O O Hf O O O O O Hf Hf Hf O Hf O Hf O O O O O Hf Hf O Hf Hf Hf O Hf O Hf O O Ga O Po Ga O Po O O O Po Po O O O O Po O O O Po O O", "tags": "10011010111001110001011000111001110010000001100101111000100010110011111012112111111111122212211122222221211122212221212122211111222121122221112211111111111111111111111", "positions_angstrom": [[3.993, 7.602, 14.867], [8.084, 5.656, 6.492], [2.458, 1.23, 7.689], [0.996, 2.691, 13.747], [4.151, 6.176, 9.822], [4.621, 7.228, 5.397], [2.385, 3.153, 9.759], [8.967, 0.831, 7.077], [3.982, 7.557, 12.133], [5.98, 8.071, 10.315], [2.799, 3.527, 11.27], [7.81, 8.662, 6.694], [7.625, 8.585, 8.327], [8.308, 6.343, 10.653], [3.245, 6.504, 11.124], [6.672, 9.236, 9.494], [8.011, 5.58, 8.121], [2.859, 3.557, 5.659], [8.404, 7.239, 6.165], [8.209, 4.783, 11.218], [5.014, 1.647, 7.135], [1.857, 7.12, 10.548], [8.231, 0.224, 13.134], [6.356, 9.006, 6.062], [0.539, 3.223, 7.857], [4.599, 8.04, 7.861], [5.876, 2.83, 11.016], [9.244, 4.268, 10.028], [6.032, 6.174, 15.848], [5.016, 5.669, 5.811], [3.93, 6.607, 8.287], [7.331, 10.299, 10.567], [1.226, 7.384, 9.081], [10.407, 6.577, 13.088], [9.648, 1.973, 6.128], [4.716, 5.544, 7.389], [10.371, 1.586, 13.422], [10.43, 6.488, 8.845], [6.643, 5.344, 5.727], [5.637, 10.237, 8.65], [2.336, 6.854, 8.045], [2.965, 3.714, 7.271], [6.07, 1.26, 8.282], [6.473, 1.768, 12.062], [4.409, 6.391, 15.858], [10.417, 3.417, 6.338], [4.815, 8.59, 6.331], [8.991, 1.226, 14.212], [9.85, 0.458, 8.371], [1.122, 0.667, 10.27], [5.778, 9.739, 12.615], [3.642, 10.574, 15.023], [9.741, 9.349, 10.789], [3.967, 4.629, 5.064], [7.546, 1.38, 7.635], [0.984, 8.976, 8.936], [6.946, 0.216, 12.11], [3.644, 0.997, 6.546], [3.87, 9.921, 6.116], [9.304, 4.615, 6.107], [3.374, 0.315, 12.423], [1.226, 3.705, 5.356], [9.075, 5.752, 9.312], [9.722, 5.274, 13.796], [8.76, 9.914, 6.289], [3.258, 1.998, 5.3], [10.484, 10.128, 9.624], [3.928, 1.699, 17.231], [5.87, 2.263, 9.514], [6.722, 4.193, 11.049], [3.559, 4.126, 18.388], [2.073, 2.758, 8.223], [7.43, 8.245, 17.475], [3.525, 9.635, 21.745], [2.216, 0.835, 16.608], [9.382, 0.582, 18.579], [1.773, 8.521, 22.031], [8.735, 6.168, 19.134], [2.365, 0.554, 18.897], [1.961, 2.22, 14.941], [10.073, 8.477, 17.73], [5.764, 4.448, 13.716], [4.523, 9.55, 17.369], [1.805, 8.4, 19.858], [3.508, 9.413, 19.007], [10.478, 2.164, 19.141], [9.301, 8.321, 15.202], [10.524, 0.608, 23.134], [8.772, 4.705, 23.56], [5.271, 4.705, 23.567], [7.227, 3.858, 17.095], [8.775, 1.899, 23.509], [1.775, 9.959, 23.558], [5.231, 8.3, 19.832], [1.742, 2.974, 19.933], [6.734, 9.567, 15.385], [10.523, 9.635, 21.744], [8.772, 9.957, 23.56], [5.273, 7.148, 23.51], [3.525, 5.855, 23.136], [10.52, 1.858, 21.549], [3.525, 0.604, 23.136], [1.77, 7.149, 23.503], [8.593, 2.911, 19.907], [1.769, 1.901, 23.506], [8.67, 9.951, 17.112], [10.506, 7.475, 19.389], [0.706, 6.315, 16.089], [7.023, 0.606, 23.136], [3.526, 4.385, 21.745], [8.772, 3.27, 22.034], [1.243, 8.735, 14.452], [7.019, 4.386, 21.746], [3.525, 1.858, 21.554], [5.274, 9.956, 23.563], [3.147, 9.101, 13.833], [7.018, 7.109, 21.554], [4.796, 10.957, 19.679], [7.021, 9.637, 21.744], [9.895, 3.997, 18.121], [10.523, 7.107, 21.55], [8.772, 8.52, 22.034], [7.022, 5.854, 23.138], [7.15, 4.083, 15.168], [5.597, 2.354, 15.295], [7.366, 7.679, 15.259], [8.208, 2.569, 14.543], [5.371, 0.333, 16.168], [1.776, 4.707, 23.56], [3.524, 7.108, 21.552], [5.277, 1.899, 23.512], [5.632, 2.866, 19.689], [8.774, 7.146, 23.504], [3.552, 2.192, 19.214], [7.106, 7.526, 19.294], [10.524, 4.383, 21.744], [5.273, 8.518, 22.035], [1.775, 3.269, 22.032], [10.524, 5.855, 23.133], [8.73, 8.546, 19.981], [7.858, 4.422, 18.792], [3.865, 6.778, 17.379], [5.272, 3.268, 22.036], [7.022, 1.86, 21.552], [9.41, 0.456, 15.564], [0.624, 8.158, 16.192], [8.777, 4.538, 12.675], [10.169, 8.581, 13.035], [5.902, 7.958, 12.118], [6.946, 0.733, 17.464], [4.19, 3.375, 14.286], [1.665, 9.012, 12.182], [7.099, 7.39, 13.317], [0.958, 2.156, 17.404], [2.72, 10.018, 10.776], [3.984, 5.879, 19.192], [4.332, 3.038, 11.473], [2.845, 5.078, 11.76], [1.829, 9.412, 16.878], [0.362, 4.157, 14.142], [1.148, 4.708, 17.232], [6.114, 5.688, 19.092], [1.327, 5.964, 18.832], [1.852, 2.848, 12.364], [6.754, 1.086, 19.544], [3.651, 4.953, 15.511], [8.631, 5.533, 14.982]]}, "run_times": ["melt and quench of 2 cells with the learned potential PET-MAD, 64 runs (167 atoms): 2,151 to 11,276 s each on 4 vCPUs (AMD EPYC, Intel Xeon).", "r²SCAN relaxation, 127 runs (167 atoms): 520 to 3,984 s each on 16 vCPUs (AMD EPYC, Intel Xeon).", "HSE06 single point, 4 runs (167 atoms): 663 to 1,108 s each on 16 vCPUs (AMD EPYC, Intel Xeon)."]}